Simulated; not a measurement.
{"series": "Ions by the loss of SiH3 from M(SiH3)(OMe)3, in the gas", "what_changes": "the central atom, M", "about": "These values are gathered from the members' own records, and the series may have further members that aren't given here. A pair of members is compared in the methods that have both. The methods disagree on it if two put it in opposite orders, each by more than any stated margin, and it's otherwise too close to tell if one is within that margin. Signs are counted likewise. A percentage is null where the mean size is within the margin. Agreement between methods doesn't show that they're right.", "quantities": [{"quantity": "the threshold at 0 K of dissociative attachment, with the electron on what is lost, in eV", "methods_and_checks": ["A threshold is the least energy that an electron has to bring for the parts at rest, with no barrier or resonance calculated, and a negative one means that the step gives out energy. Single points in PySCF, in a triple-zeta basis with diffuse functions (quadruple zeta for CCSD(T)), on ωB97X-D3(BJ) structures, with a shared spin–orbit shift and, unless the value is vertical, zero-point energy. A member may never have been made. Each ion has the lowest form that any start reached. Other isomers weren't searched for, and may lie lower. Thresholds of attachment aren't checked against measurements."], "members": [{"member": "e⁻ + Ti(SiH3)(OMe)3 → Ti(OMe)3 + SiH3⁻", "ωB97M-V": 0.52, "PBE0-D3(BJ)": 0.68, "r²SCAN-D4": 0.83, "B2GP-PLYP-D3(BJ)": 0.94}, {"member": "e⁻ + Zr(SiH3)(OMe)3 → Zr(OMe)3 + SiH3⁻", "ωB97M-V": 1.24, "PBE0-D3(BJ)": 1.29, "r²SCAN-D4": 1.21, "B2GP-PLYP-D3(BJ)": 1.46}, {"member": "e⁻ + Hf(SiH3)(OMe)3 → Hf(OMe)3 + SiH3⁻", "ωB97M-V": 1.52, "PBE0-D3(BJ)": 1.53, "r²SCAN-D4": 1.45, "B2GP-PLYP-D3(BJ)": 1.71}], "agreement": {"margin": 0.05, "all methods": {"on_each_member's_sign": {"agree": 3, "disagree": 0}, "on_each_pair's_order": {"agree": 3, "disagree": 0}}, "PBE0-D3(BJ) against ωB97M-V": {"on_each_member's_sign": {"agree": 3, "disagree": 0}, "on_each_pair's_order": {"agree": 3, "disagree": 0}, "mean_difference": 0.0733, "mean_absolute_difference_as_percent_of_the_mean_size": 6.7, "mean_absolute_difference_in_changes_between_members_as_percent_of_their_mean_size": 15.0}, "r²SCAN-D4 against ωB97M-V": {"on_each_member's_sign": {"agree": 3, "disagree": 0}, "on_each_pair's_order": {"agree": 3, "disagree": 0}, "mean_difference": 0.07, "mean_absolute_difference_as_percent_of_the_mean_size": 12.5, "mean_absolute_difference_in_changes_between_members_as_percent_of_their_mean_size": 38.0}, "B2GP-PLYP-D3(BJ) against ωB97M-V": {"on_each_member's_sign": {"agree": 3, "disagree": 0}, "on_each_pair's_order": {"agree": 3, "disagree": 0}, "mean_difference": 0.277, "mean_absolute_difference_as_percent_of_the_mean_size": 25.3, "mean_absolute_difference_in_changes_between_members_as_percent_of_their_mean_size": 23.0}}}, {"quantity": "the threshold at 0 K of dissociative ionisation, in eV", "methods_and_checks": ["A threshold is the least energy that an electron has to bring for the parts at rest, with no barrier or resonance calculated, and a negative one means that the step gives out energy. Single points in PySCF, in a triple-zeta basis with diffuse functions (quadruple zeta for CCSD(T)), on ωB97X-D3(BJ) structures, with a shared spin–orbit shift and, unless the value is vertical, zero-point energy. A member may never have been made. Each ion has the lowest form that any start reached. Other isomers weren't searched for, and may lie lower. The check that follows covers only the members that are marked as within it. On 16 measured thresholds of dissociative ionisation (of halomethanes, three hydrides and three carbonyls), ωB97M-V is off by a mean of 0.25 eV (2.1%), which passes the limit of 3% that was set beforehand, as do its trends."], "members": [{"member": "e⁻ + Ti(SiH3)(OMe)3 → Ti(OMe)3⁺ + SiH3 + 2 e⁻", "ωB97M-V": 8.74, "PBE0-D3(BJ)": 8.63, "r²SCAN-D4": 8.5, "B2GP-PLYP-D3(BJ)": 8.61}, {"member": "e⁻ + Zr(SiH3)(OMe)3 → Zr(OMe)3⁺ + SiH3 + 2 e⁻", "ωB97M-V": 8.56, "PBE0-D3(BJ)": 8.48, "r²SCAN-D4": 8.35, "B2GP-PLYP-D3(BJ)": 8.52}, {"member": "e⁻ + Hf(SiH3)(OMe)3 → Hf(OMe)3⁺ + SiH3 + 2 e⁻", "ωB97M-V": 8.9, "PBE0-D3(BJ)": 8.82, "r²SCAN-D4": 8.72, "B2GP-PLYP-D3(BJ)": 8.85}], "agreement": {"margin": 0.05, "all methods": {"on_each_member's_sign": {"agree": 3, "disagree": 0}, "on_each_pair's_order": {"agree": 3, "disagree": 0}}, "PBE0-D3(BJ) against ωB97M-V": {"on_each_member's_sign": {"agree": 3, "disagree": 0}, "on_each_pair's_order": {"agree": 3, "disagree": 0}, "mean_difference": -0.09, "mean_absolute_difference_as_percent_of_the_mean_size": 1.0, "mean_absolute_difference_in_changes_between_members_as_percent_of_their_mean_size": 8.8}, "r²SCAN-D4 against ωB97M-V": {"on_each_member's_sign": {"agree": 3, "disagree": 0}, "on_each_pair's_order": {"agree": 3, "disagree": 0}, "mean_difference": -0.21, "mean_absolute_difference_as_percent_of_the_mean_size": 2.4, "mean_absolute_difference_in_changes_between_members_as_percent_of_their_mean_size": 17.6}, "B2GP-PLYP-D3(BJ) against ωB97M-V": {"on_each_member's_sign": {"agree": 3, "disagree": 0}, "on_each_pair's_order": {"agree": 3, "disagree": 0}, "mean_difference": -0.0733, "mean_absolute_difference_as_percent_of_the_mean_size": 0.8, "mean_absolute_difference_in_changes_between_members_as_percent_of_their_mean_size": 26.5}}}, {"quantity": "the threshold at 0 K of dissociative attachment, with the electron on what remains, in eV", "methods_and_checks": ["A threshold is the least energy that an electron has to bring for the parts at rest, with no barrier or resonance calculated, and a negative one means that the step gives out energy. Single points in PySCF, in a triple-zeta basis with diffuse functions (quadruple zeta for CCSD(T)), on ωB97X-D3(BJ) structures, with a shared spin–orbit shift and, unless the value is vertical, zero-point energy. A member may never have been made. Each ion has the lowest form that any start reached. Other isomers weren't searched for, and may lie lower. Thresholds of attachment aren't checked against measurements."], "members": [{"member": "e⁻ + Ti(SiH3)(OMe)3 → Ti(OMe)3⁻ + SiH3", "ωB97M-V": 1.91, "PBE0-D3(BJ)": 2.09, "r²SCAN-D4": 2.14, "B2GP-PLYP-D3(BJ)": 2.22}, {"member": "e⁻ + Zr(SiH3)(OMe)3 → Zr(OMe)3⁻ + SiH3", "ωB97M-V": 2.43, "PBE0-D3(BJ)": 2.4, "r²SCAN-D4": 2.31, "B2GP-PLYP-D3(BJ)": 2.4}, {"member": "e⁻ + Hf(SiH3)(OMe)3 → Hf(OMe)3⁻ + SiH3", "ωB97M-V": 2.63, "PBE0-D3(BJ)": 2.56, "r²SCAN-D4": 2.5, "B2GP-PLYP-D3(BJ)": 2.58}], "agreement": {"margin": 0.05, "all methods": {"on_each_member's_sign": {"agree": 3, "disagree": 0}, "on_each_pair's_order": {"agree": 3, "disagree": 0}}, "PBE0-D3(BJ) against ωB97M-V": {"on_each_member's_sign": {"agree": 3, "disagree": 0}, "on_each_pair's_order": {"agree": 3, "disagree": 0}, "mean_difference": 0.0267, "mean_absolute_difference_as_percent_of_the_mean_size": 4.0, "mean_absolute_difference_in_changes_between_members_as_percent_of_their_mean_size": 34.7}, "r²SCAN-D4 against ωB97M-V": {"on_each_member's_sign": {"agree": 3, "disagree": 0}, "on_each_pair's_order": {"agree": 3, "disagree": 0}, "mean_difference": -0.00667, "mean_absolute_difference_as_percent_of_the_mean_size": 6.9, "mean_absolute_difference_in_changes_between_members_as_percent_of_their_mean_size": 50.0}, "B2GP-PLYP-D3(BJ) against ωB97M-V": {"on_each_member's_sign": {"agree": 3, "disagree": 0}, "on_each_pair's_order": {"agree": 3, "disagree": 0}, "mean_difference": 0.0767, "mean_absolute_difference_as_percent_of_the_mean_size": 5.6, "mean_absolute_difference_in_changes_between_members_as_percent_of_their_mean_size": 50.0}}}]}